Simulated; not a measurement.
{"formula": "Rb3Na2ZnF9", "space_group": "P-3m1", "property": "magnetic ground state among collinear orders", "method": {"name": "r²SCAN", "program": "dft", "known_error": "On oxides and halides that come out as metals without a U in our tests, it told rightly whether a magnet has a net moment or is an antiferromagnet in 25 of 44, and gave moments to 32 of 38 that have no magnetic order. Its competing phases and elements may have used any of our builds. Put on one zero, their energies agreed within 0.13 meV per atom in nine of ten, but about one magnetic run in fifty ended in another state."}, "notes": ["The moments are spins alone, and a site's is that within a sphere whose radius is about 0.4 of its atom's shortest bond.", "A label such as F1 counts that element's sites, in the structure's order.", "Without a U, r²SCAN can turn an insulating oxide or halide with moments into a metal.", "r²SCAN can give a metal moments that are too large, or that the real one lacks, and can choose the wrong order."], "caution": "Some of these results are doubtful; see the notes after them.", "structure": {"cell": {"a": 5.954, "c": 7.513}, "sites": [["Rb", "1a", 0, 0, 0], ["Rb", "2d", "1/3", "2/3", 0.3195], ["Na", "2d", "1/3", "2/3", 0.8161], ["Zn", "1b", 0, 0, 0.5], ["F", "3e", 0.5, 0, 0], ["F", "6i", 0.1527, 0.8473, 0.6465]], "relaxed_in": "r²SCAN", "starting_structure": "a calculated one from the Alexandria database"}, "values": {"magnetic_order": "ferromagnetic", "kind_of_order_is_decided_in_this_method": true, "net_moment_μB_per_formula_unit": 2.0, "magnetisation_T": 0.1, "site_moments_μB": {"Zn": 0.33, "F1": 0.25, "F2": 0.15}, "spin_polarisation_at_fermi_level_percent": -100, "whole_band_gap_of_the_insulating_spin_eV": 7.9, "list_of_orders": [{"order": "parallel spins", "energy_meV_per_magnetic_atom": 0}, {"order": "spins opposed in 1/3 of the Zn–Zn pairs at 5.95 Å and none at 7.51 Å", "energy_meV_per_magnetic_atom": 56}, {"order": "spins opposed in 2/3 of the Zn–Zn pairs at 5.95 Å and all at 7.51 Å", "energy_meV_per_magnetic_atom": 70}, {"order": "spins opposed in 2/3 of the Zn–Zn pairs at 5.95 Å and none at 7.51 Å", "energy_meV_per_magnetic_atom": 114}]}, "ground_state": {"method": "r²SCAN", "program": "dft", "energy_above_hull_meV_per_atom": 34}, "notes_on_the_results": {"notes": ["By their coarse meshes of k-points, the list's energies can be several meV off.", "The polarisation is averaged over about 0.1 eV, and is negative since it favours the minority spin.", "This is the lowest state found from eight collinear starts. The list's distances and energies, per Zn, are from rougher runs with fewer k-points, on the structure relaxed from parallel spins. With the two compared states relaxed and with the full k-points, the best other state (spins opposed in 2/3 of the pairs at 5.95 Å and all at 7.51 Å) lies 56 meV per Zn higher. The list leaves out further states, from +120 up.", "The Zn ions lie on a symmetry axis and, by a rough count from the net moment, may have their d level partly filled. Uniform strains that split it led to no clearly lower state, but no run started from a Jahn–Teller distortion that alternates from ion to ion. So r²SCAN could have missed a gap that needs such a distortion, or an order of the orbitals or charges.", "The ground state's Fermi level lies about 0.2 eV below a gap of about 7.1 eV, with 2 holes between them for every 15 atoms. It is a half-metal, with its gap in the majority spin."]}}